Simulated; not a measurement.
{"formula": "Ta5Fe", "space_group": "C2/m", "property": "magnetic moments under pressure", "method": {"name": "r²SCAN, from cells of slightly less and more volume with the shape and atoms relaxed, at 0 K", "program": "dft", "known_error": "In our tests of r²SCAN on three strongly magnetic metals, the net moment's fall with pressure was within 12% of the measured one in two of them, but three times too small in YFe₂, and in 29 crystals whose d ln m/d ln V was 1 or more, another meta-GGA found no magnetic order in half, and typically differed by a factor of two in the rest."}, "notes": ["The values leave out spin–orbit coupling.", "The remaining notes are on the crystal's structure and ground state.", "r²SCAN puts the magnetic metals Cr, Fe and Co too low in energy beside many of their compounds, so one that has been made can seem unstable, most of all where that element is among its competing phases.", "r²SCAN can give a metal moments that are too large, or that the real one lacks, and can choose the wrong order."], "caution": "The crystal's structure or ground state is in some doubt; see the notes after the results.", "structure": {"cell": {"a": 10.259, "b": 3.25, "c": 6.405, "beta": 108.85}, "sites": [["Ta", "2a", 0, 0, 0], ["Ta", "4i", 0.3371, 0, 0.1774], ["Ta", "4i", 0.3409, 0, 0.6621], ["Fe", "2c", 0, 0, 0.5]], "relaxed_in": "r²SCAN", "starting_structure": "a calculated one from the Alexandria database"}, "values": {"log_moment_slope_with_log_volume": 3.97, "hydrostatic_bulk_modulus_GPa": 192}, "ground_state": {"method": "r²SCAN", "program": "dft", "energy_above_hull_meV_per_atom": 55, "magnetic_order": "ferromagnetic"}, "notes_on_the_results": {"notes": ["With 2% less and more volume (steps of 0.02 in ln V), and the shape and atoms relaxed, in the same magnetic order, the pressure changes by +4.03 and −3.66 GPa, which is a bulk modulus of 192 GPa. Each 1% of volume changes a by 0.37%, b by 0.31% and c by 0.31%, and the angles too.", "The integral of the spin density's size, which is 0.48 μB per atom, changes by −7.78% when squeezed and by +8.10% when stretched, so d ln m/d ln V is 3.97. The net moment changes by −0.064 and +0.089 μB per formula unit.", "The remaining notes are on the crystal's structure and ground state.", "Another structure of this formula, one from Alexandria in space group P4/mmm, lies 17 meV per atom below the crystal."]}, "run_times": {"this_property": ["r²SCAN relaxation in a fixed cell, 9 runs (6 atoms, 972 k-points, spin-polarised): from 14 s (2 steps) to 1.8 min (4 steps) on 16 vCPUs, summing to 7.5 min."]}}